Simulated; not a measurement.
{"material": "amorphous Si₇₅Zr₂₅ oxynitride with 59% N", "nominal_atomic_percent": {"N": 35.81, "O": 24.89, "Si": 29.48, "Zr": 9.83}, "how_its_cells_were_made": "The learned potential PET-MAD-S 1.6 cooled 6 melts of about 100 atoms (starting temperature 3700 to 4300 K) at 82 to 95 K/ps, with its pressure corrected to DFT's, to 45% of their starting temperature, and then to 300 K in a few ps. VASP, in r²SCAN+rVV10 without spin, then relaxed each glass's atoms and volume at 0 K. Springs kept the hot anions from pairing. So fast a quench leaves more disorder than a real glass has, and the composition may really crystallise or unmix.", "cell": "Number 6 of 6. One cell's values scatter about the glass's.", "atoms_in_the_cell": {"N": 36, "O": 24, "Si": 30, "Zr": 9}, "structure": {"method": "A learned potential's quench, last relaxed in r²SCAN+rVV10 by our DFT code.", "cubic_cell_side_angstrom": 10.782, "positions_angstrom": {"N": [[7.48, 8.83, 0.53], [4.53, 4.77, 9.28], [3.8, 0.29, 8.81], [10.47, 7.89, 8.77], [1.29, 10.1, 9.35], [3.45, 8.41, 10.1], [2.27, 5.69, 8.0], [10.63, 7.65, 5.77], [9.96, 10.06, 10.58], [8.27, 8.28, 7.06], [2.69, 9.48, 1.93], [3.46, 2.41, 0.04], [10.56, 10.0, 6.56], [5.49, 5.9, 2.06], [5.89, 3.77, 0.65], [5.76, 2.02, 9.32], [3.15, 8.97, 7.44], [1.62, 1.3, 6.61], [5.12, 8.5, 1.83], [7.14, 0.83, 4.36], [4.93, 0.01, 0.45], [1.7, 3.69, 9.34], [0.55, 3.86, 6.73], [7.47, 5.87, 6.97], [3.0, 6.54, 1.36], [4.03, 7.05, 4.03], [6.81, 6.86, 4.34], [4.79, 6.84, 6.47], [8.73, 10.46, 2.26], [9.16, 4.45, 4.96], [10.07, 1.23, 8.47], [3.38, 3.34, 6.9], [0.21, 9.59, 3.58], [5.26, 10.14, 5.61], [2.24, 9.75, 4.9], [9.24, 7.5, 2.58]], "O": [[9.94, 1.79, 5.77], [0.95, 8.08, 0.41], [7.24, 4.05, 9.08], [3.77, 3.28, 2.77], [1.82, 3.14, 4.46], [6.15, 3.39, 6.81], [7.44, 0.34, 7.49], [7.85, 5.83, 1.24], [10.16, 6.18, 0.19], [8.48, 9.05, 4.45], [10.18, 5.23, 8.59], [1.94, 1.06, 2.94], [4.66, 1.86, 5.25], [5.98, 7.85, 8.69], [8.64, 3.3, 7.3], [5.04, 4.6, 4.87], [1.63, 3.4, 1.54], [4.65, 0.26, 3.13], [8.14, 6.72, 9.39], [9.86, 4.75, 2.38], [9.22, 2.27, 3.1], [7.37, 3.97, 2.94], [7.91, 0.79, 10.61], [0.65, 1.59, 0.05]], "Si": [[1.8, 2.7, 10.76], [2.88, 9.64, 9.01], [0.59, 9.15, 5.24], [9.79, 3.39, 6.12], [6.66, 4.74, 1.71], [4.81, 3.41, 5.92], [3.16, 4.24, 8.47], [7.34, 4.3, 7.45], [0.26, 8.91, 10.01], [8.46, 10.21, 0.54], [10.75, 0.88, 6.94], [0.09, 0.51, 9.76], [2.52, 8.06, 0.77], [5.27, 6.23, 4.93], [4.25, 7.02, 2.38], [4.32, 10.07, 1.85], [5.47, 0.63, 4.46], [5.77, 3.65, 9.76], [8.32, 0.96, 3.24], [7.35, 7.19, 8.05], [8.93, 3.88, 3.4], [1.79, 10.22, 3.23], [10.02, 8.46, 7.18], [9.46, 6.12, 1.63], [1.84, 2.93, 6.09], [9.46, 9.1, 3.13], [4.47, 1.24, 10.11], [9.72, 6.5, 9.46], [0.86, 4.71, 8.18], [2.28, 2.67, 2.95]], "Zr": [[8.62, 6.68, 5.3], [3.85, 8.51, 5.48], [3.86, 7.0, 8.22], [7.0, 7.54, 2.29], [7.34, 9.92, 5.97], [7.86, 1.69, 8.83], [3.48, 0.44, 6.8], [3.88, 4.39, 1.1], [5.68, 9.03, 10.46]]}}, "density": {"method": "The volume that VASP's r²SCAN+rVV10 gave after the learned potential's quench.", "known_error": "It was 4% from the measured density (root mean square) in 45 oxide glasses and dense films.", "g_per_cm3": 3.38}, "thermal_conductivity": {"method": "Calculated by the harmonic theory of Allen and Feldman, in r²SCAN+rVV10 without spin, by our plane-wave PAW DFT code. That relaxed the cell's atoms again at its volume, to 0.003 eV/Å, and found its force constants by perturbation theory, at 500 eV and Γ. They were interpolated to 4×4×4 wavevectors, with the long-ranged forces of the Born charges. A mode's diffusivity sums its couplings to the others by the heat flux, and we gave that sum's delta function a Gaussian's standard deviation of 1.6 meV, which is four spacings of the lower half of the modes. The modes have Bose–Einstein statistics, and the structure is frozen at every temperature. Anharmonicity, the long free paths of sound waves, any electrons' heat and a film's interfaces are left out.", "known_error": "It usually reads low, and it failed its check on films. For about 55 bulk oxide glasses at room temperature, it gave a median 0.8 of the measured value, and 0.65 to 1.1 for eight in ten. About a quarter of those were measured as diffusivities, which we multiplied by our own heat capacities. For 19 oxide and nitride films the median was 0.8 too, but that range was 0.5 to 1.6, and it predicted the changes between one laboratory's films no better than assuming none. In–Zn and In–Ga–Zn oxides read 0.45 to 0.75, and no oxide of Hf or Zr could be checked. Other temperatures are nearly unchecked, and the cold values can be much lower still, as Si₃N₄'s was at 100 K.", "at_300_k_w_per_m_k": 0.969, "along_x_y_and_z_at_300_k_w_per_m_k": [0.891, 0.972, 1.04], "by_temperature_w_per_m_k": {"100 K": 0.416, "150 K": 0.622, "200 K": 0.773, "250 K": 0.885, "300 K": 0.969, "400 K": 1.08, "500 K": 1.15, "600 K": 1.2}}, "dielectric_response": {"method": "Perturbation theory in r²SCAN+rVV10 by our DFT code, on a shifted 2×2×2 mesh, with the ions' part from the harmonic modes at Γ. One soft mode can dominate that part in a cell.", "known_error": "These weren't themselves checked against measurements. In 356 oxide cells both constants were a median 2% above those of a method in VASP, whose static constant erred by about 25% against measured oxides. That one was 1.6 to 1.8 times too high for five of nine films with much La or Zr, and only 0.4 to 0.6 of the four highest measured constants, those of Nb₂O₅, SrTa₂O₆, LaLuO₃ and a bismuth borate.", "electronic_dielectric_constant": 3.99, "static_dielectric_constant": 10.5, "mean_born_charges_e": {"N": -2.53, "O": -2.03, "Si": 3.32, "Zr": 4.47}}, "run_times": ["r²SCAN+rVV10 relaxation, perturbation theory with a field and Allen–Feldman sums in our DFT code (99 atoms): 385 s on 16 vCPUs (AMD EPYC)."]}